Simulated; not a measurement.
{"formula": "ScOF", "space_group": "P2_1/c", "property": "relaxed structure and formation energy", "method": {"name": "r²SCAN", "program": "dft", "known_error": "On oxides and halides in our tests, it missed measured formation enthalpies by 0.07 eV per atom and volumes by 1% on average. Its competing phases and elements may have used any of our builds. Put on one zero, their energies agreed within 0.13 meV per atom in nine of ten, but about one magnetic run in fifty ended in another state."}, "notes": ["A learned potential took the relaxation's first steps, and DFT finished it. No distortion of lower symmetry was looked for, except any that an order of spins or orbitals brings, so the crystal may be unstable against one.", "The hull is built from a list of measured and predicted phases of these elements, in the same method. Most of those were relaxed by a learned potential and then loosely by DFT, which in a few left the potential's cell as it was.", "In our tests the cohesive energies of 22 transition metals missed by 0.4 eV per atom on average, and a compound carries its elements' errors in proportion.", "The formation energy is relative to hcp Sc (ferromagnetic in r²SCAN, unlike the real metal; the moments lower that metal by about 40 meV per Sc atom), O₂ molecules and F₂ molecules.", "The relaxed crystal is itself among the listed phases, one from the Materials Project.", "The gap in r²SCAN is typically 20 to 30% too narrow, by our tests."], "structure": {"cell": {"a": 5.267, "b": 4.924, "c": 5.694, "beta": 91.53}, "sites": [["Sc", "4e", 0.2168, 0.0095, 0.3249], ["O", "4e", 0.0784, 0.2278, 0.5948], ["F", "4e", 0.4266, 0.7225, 0.1176]], "relaxed_in": "r²SCAN", "before_relaxation": {"source": "a calculated one from the Materials Project", "space_group": "P2_1/c", "cell": {"a": 5.284, "b": 4.883, "c": 5.745, "beta": 91.28}, "sites": [["Sc", "4e", 0.219, 0.0097, 0.3293], ["O", "4e", 0.0818, 0.2255, 0.6002], ["F", "4e", 0.4254, 0.7256, 0.1151]]}}, "values": {"formation_energy_eV_per_atom": -4.006, "energy_above_hull_meV_per_atom": 70, "cohesive_energy_eV_per_atom": 6.59, "band_gap_eV": 5.2, "gap_is_direct": false, "least_direct_gap_eV": 5.23, "density_g_per_cm3": 3.6, "volume_Å3_per_atom": 12.3, "magnetic_order": "none", "dimensions_of_bonding": 3, "is_polar": false, "nearest_neighbours_Å": {"Sc–O": 1.97, "Sc–F": 2.16}, "neighbours": {"Sc": "3 O (1 at 1.97, 1 at 2.01 and 1 at 2.03 Å) and 3 F (1 at 2.16, 1 at 2.17 and 1 at 2.28 Å) [ScO₃F₃ octahedron, uneven bonds, angles 74 to 105°]", "O": "3 Sc (1 at 1.97, 1 at 2.01 and 1 at 2.03 Å)", "F": "3 Sc (1 at 2.16, 1 at 2.17 and 1 at 2.28 Å)"}, "shortest_distances_of_other_pairs_Å": {"Sc–Sc": 3.07}, "lowest_mixture_of_other_formulas": [{"formula": "Sc3O2F5", "space_group": "Pnma", "share_of_atoms": 0.667, "formation_energy_eV_per_atom": -4.145, "structure_is_by_analogy": true}, {"formula": "Sc2O3", "space_group": "Ia-3", "share_of_atoms": 0.333, "formation_energy_eV_per_atom": -3.857, "structure_is_from": "the Materials Project"}], "energy_above_that_mixture_meV_per_atom": 43}, "measured": ["Measured: volume 11.46 Å³/atom (diffraction)."], "notes_on_the_results": {"notes": ["Through its 3 O and 3 F, Sc shares edges with 2 Sc, and corners with 8 Sc (Sc–O/F–Sc 119 to 136°).", "The crystal lies 70 meV per atom above another structure of this formula, one from the Materials Project in space group P2_1/c too but with its atoms arranged differently. That structure has a formation energy of −4.077 eV per atom and 11.4 Å³ per atom, and is listed with 12 atoms in its primitive cell. On its own mesh of k-points, that structure's gap is 5.1 eV in r²SCAN.", "No moments survive from a start with parallel spins.", "The band gap is indirect, from a point near k = (0, 0.31, 0) to a point near k = (0.42, 0.08, −0.17). The least direct gap lies at a point near k = (0.4, 0.19, −0.07). Here k is in the reciprocal axes of the conventional cell."]}, "run_times": {"relaxation_and_ground_state": ["r²SCAN single point, 2 runs (12 atoms): 11 s (75 k-points, spin-polarised) and 16 s (250 k-points) on 4 vCPUs (AMD EPYC).", "r²SCAN relaxation (12 atoms, 75 k-points, 6 steps): 16 s on 4 vCPUs (AMD EPYC).", "r²SCAN single point with band energies (12 atoms, 72 k-points, bands at 135 k-points): 15 s on 16 vCPUs (Intel Xeon).", "r²SCAN single point with band energies (12 atoms, 72 k-points, bands at 25 k-points): 10 s on 4 vCPUs (AMD EPYC).", "Together these used 7.5 vCPU-minutes."]}}